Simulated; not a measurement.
{"formula": "Ca2AuZn5", "space_group": "Cmcm", "property": "optical response and colour of a metal", "method": {"name": "r²SCAN", "program": "dft", "known_error": "In our tests on 21 metals, its reflectance near 633 nm missed the measured one by 4 percentage points in the median, but by 19 to 28 in copper, TiN and AuAl₂, and in an earlier test by 38 in VN."}, "notes": ["The spectrum is that of independent particles, without local fields or spin–orbit coupling. The free electrons' damping isn't calculated, but taken as 0.1 eV. The transitions between bands are smeared by 0.1 eV, and their lifetimes, which would smooth peaks and dips, are left out.", "A reflectance is a flat surface's at normal incidence, and the colour is that of its mirror reflection in daylight. They and ε are means over polarisations. The film is free-standing and has that mean ε, and the sunlight is AM1.5G. The sphere is far smaller than the wavelength, and a value for a range is a mean over photon energy.", "The lowest plasmon is taken as the first energy at which ε₁ rises through zero with an ε₂ under 2, or under 5 if that zero is sharp. The strongest peak of energy loss can lie far higher. Over 8 eV ε₁ often grazes zero, so the plasmon can be many eV wide, and another zero could have counted. Its energy hasn't been tested against measurement."], "values": {"unscreened_plasma_energy_of_free_electrons_eV": 4.41, "least_unscreened_plasma_energy_over_polarisations_eV": 3.57, "polarisation_of_plasmon_and_onset": "along a", "lowest_plasmon_eV": 11.04, "interband_onset_eV": null, "reflectance_percent": {"450 nm": 71, "550 nm": 75, "633 nm": 75, "650 nm": 75}, "permittivity_at_633_nm": {"ε1": -16, "ε2": 15}, "interband_ε2": {"0.5 eV": 99, "0.75 eV": 72, "1 eV": 56, "1.25 eV": 35, "1.5 eV": 25, "2 eV": 15, "3 eV": 5.2, "5 eV": 4.9}, "plasmonic_quality_−ε1/ε2_at_633_nm": 1.0, "colour_CIELAB": {"L*": 89, "a*": 0, "b*": 3, "C*": 3}, "sunlight_absorbed_by_an_opaque_piece_percent": 25, "daylight_through_a_10_nm_film_percent": 28, "width_of_hyperbolic_range_eV": 0.0, "absorption_of_a_small_sphere_in_water_um2_per_um3": {"400 to 700 nm": 21, "700 to 1350 nm": 3.2}, "mean_interband_ε2_from_800_to_2500_nm": 54}, "structure": {"cell": {"a": 4.322, "b": 16.119, "c": 9.009}, "sites": [["Ca", "4a", 0, 0, 0], ["Ca", "4c", 0, 0.1967, 0.25], ["Au", "4c", 0, 0.556, 0.25], ["Zn", "4c", 0, 0.3956, 0.25], ["Zn", "8f", 0, 0.1846, 0.6118], ["Zn", "8f", 0, 0.344, 0.5188]], "relaxed_in": "r²SCAN", "starting_structure": "a calculated one from the Alexandria database"}, "ground_state": {"method": "r²SCAN", "program": "dft", "energy_above_hull_meV_per_atom": 28, "magnetic_order": "none"}, "notes_on_the_results": {"notes": ["The free electrons' plasma energy is 4.41 eV (4.8 along a, 3.6 along b and 4.8 along c). The plasmon is given for light polarised along a, where the crystal conducts best. With the transitions between bands, the lowest plasmon lies at 11.04 eV, where that polarisation's ε₁ rises through zero and ε₂, with the free electrons' part, is 0.76.", "Up to 8 eV, the mean ε₂ of the transitions between bands has a local peak of 5.8 at 3.6 eV. For light polarised along a, the ε₂ of the transitions between bands is already over 1 at 0.3 eV, the lowest energy that is looked at, so no onset is given. A clear window, in which it stays under 1 just above the plasmon, is looked for only where the plasmon lies under 5 eV.", "At 633 nm, by axis, ε is −9.9 + 22i along a, −17 + 13i along b and −20 + 9.8i along c. Depending on the polarisation, it reflects 65% along a, 76% along b and 83% along c, a contrast of 18 points.", "The absorption of a small sphere of it in water has no strong, clear peak between 0.5 and 5 eV, but rises to 100 μm² per μm³ by 5 eV. The sphere's plasmon needs ε₁ near −3.5 and a small ε₂."]}, "run_times": {"this_property": ["r²SCAN single point with independent-particle optics (16 atoms, 240 k-points, 120-point k-mesh for the optics, 213 bands, k·p interpolation between the k-points): 65 s on 16 vCPUs (AMD EPYC)."]}}